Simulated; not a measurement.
{"formula": "BaCa14Y", "space_group": "Amm2", "property": "a calculation that gave no result", "of": {"calculation": "the analysis of the Fermi level", "settings": {"has_empty_d": true}}, "method": {"name": "the analysis of the Fermi level, for the crystal as relaxed in r²SCAN", "program": "dft"}, "notes": ["The remaining notes are on the crystal's structure and ground state.", "r²SCAN can give a metal moments that are too large, or that the real one lacks, and can choose the wrong order."], "caution": "The crystal's structure or ground state is in some doubt; see the notes after the results.", "structure": {"cell": {"a": 12.915, "b": 7.893, "c": 13.656}, "sites": [["Ba", "2a", 0, 0, 0], ["Ca", "2b", 0.5, 0, 0.1684], ["Ca", "2b", 0.5, 0, 0.6669], ["Ca", "4c", 0.2437, 0, 0.3352], ["Ca", "4c", 0.2538, 0, 0.8323], ["Ca", "4d", 0, 0.2487, 0.7499], ["Ca", "4e", 0.5, 0.2475, 0.4164], ["Ca", "8f", 0.2503, 0.2452, 0.5834], ["Y", "2a", 0, 0, 0.5003]], "relaxed_in": "r²SCAN", "starting_structure": "a calculated one from the Alexandria database"}, "ground_state": {"method": "r²SCAN", "program": "dft", "energy_above_hull_meV_per_atom": 36, "magnetic_order": "ferromagnetic", "kind_of_order_is_decided_in_this_method": false}, "notes_on_the_results": {"notes": ["The DFT code has no result, since this run didn't finish.", "The remaining notes are on the crystal's structure and ground state.", "The magnetic order is undecided, since the runs disagree on how the lowest states rank.", "In its magnetic order, a distortion shifts atoms by up to 0.02 Å, which is averaged out in the structure that is given."]}, "run_times": {"this_calculation": ["r²SCAN single point with density of states, with its SCF unconverged, 2 runs (64 atoms, 75 k-points, 300-point k-mesh for the density of states, spin-polarised): 94 to 97 min each on 32 vCPUs (AMD EPYC).", "r²SCAN single point with density of states, out of memory (64 atoms, 75 k-points, 300-point k-mesh for the density of states, spin-polarised): 4 s on 32 vCPUs (Intel Xeon).", "Together these used 102 vCPU-hours."]}}